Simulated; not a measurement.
{"formula": "FeCuAl2", "space_group": "P4/mmm", "property": "phonon-limited electrical resistivity", "method": {"name": "An attempt at harmonic phonons and their coupling to the electrons by linear response in r²SCAN, without spin–orbit coupling, and then at the Boltzmann equation, whose result our own script scales to the converged plasma energy", "program": "dft", "known_error": "In our tests it gave 0.35 to 1.6 times the measured resistivities of 37 compounds, and typically 0.85 times."}, "notes": ["The remaining notes are on the crystal's structure and ground state.", "r²SCAN can give a metal moments that are too large, or that the real one lacks, and can choose the wrong order."], "caution": "Some of these results are doubtful; see the notes after them.", "values": {"resistivity_300K_microohm_cm": null}, "structure": {"cell": {"a": 2.937, "c": 5.739}, "sites": [["Fe", "1a", 0, 0, 0], ["Cu", "1b", 0, 0, 0.5], ["Al", "2h", 0.5, 0.5, 0.2339]], "relaxed_in": "r²SCAN", "starting_structure": "a calculated one from the Alexandria database"}, "ground_state": {"method": "r²SCAN", "program": "dft", "energy_above_hull_meV_per_atom": 0, "magnetic_order": "antiferromagnetic"}, "notes_on_the_results": {"notes": ["No value is given. The ground state has moments, which a run in PBEsol didn't keep, and this calculation is of the crystal without them.", "The run's numbers follow all the same. They may be far off.", "The DFT code relaxed the crystal again in r²SCAN, where its volume is 2.2% smaller. Linear response gave its harmonic phonons and their coupling to the electrons, on a mesh that stands for a supercell 12 Å wide. The electrons' smearing of 0.4 eV, with which the phonons were calculated, can hide a weak charge-density wave. For the sums over the Fermi surface, the phonons and their coupling were interpolated onto a much denser mesh.", "By the Boltzmann equation, phonons give a perfect crystal 8.63 μΩ cm at 300 K, as the inverse of its mean conductivity. It is 7.41 in the plane of a and b, and 12.9 along c.", "Carriers, in r²SCAN: a plasma energy of 5.12 eV, 0.49 states per eV per atom at the Fermi level, and a root mean square speed of 0.50 × 10⁶ m/s. The plasma energy is a root mean square over directions. It is 5.53 in the plane of a and b, and 4.16 along c. The density of states is averaged over much less than 0.1 eV, and a mean over that range differs from it.", "Scattering: λ = 0.26, and λ_tr = 0.26 with each collision counted by how much it turns the current. Half of λ_tr comes from phonons under 23.0 meV. The lifetime, by Drude's formula, is 21.6 fs.", "In μΩ cm, the resistivity is 1207 λ_tr over the square of the plasma energy in eV, times 0.90 for how fully 300 K excites the phonons, and times 0.79 for the rest: the current favours the states that scatter least, and the bands change within kT of the Fermi level. With only the temperature and the phonons' excitation changed, as in Ziman's formula, it rises by 0.397% per K at 300 K, and falls to 0.97 μΩ cm at 77 K, where that formula errs high. Half of the resistivity at 77 K comes from phonons under 14.5 meV.", "The mean free path, weighted by the current, is 18.1 nm. A square wire 8 nm wide along a, the best of three directions at right angles, would have 25.1 μΩ cm, if its walls scatter every electron diffusely. Wires in other directions may differ: in our two tests on cubic metals, they gave up to 7% more in NiAl, and about twice as much in ReO₃.", "By Drude's formula, the resistivity is scaled from the plasma energy on the Fermi surface's mesh to the converged one. The mean free path isn't scaled, and its change with the mesh isn't given. With an eighth of the points on the mesh for the Fermi surface, the resistivity comes out within 1%, and the wire's differs by under 1%. The density of states on the mesh for the Fermi surface is 6% above the converged one, so λ is probably about as much too high. The figure that is given for the states at the Fermi level is the converged one, and not the mesh's. The phonons' own mesh wasn't refined.", "The Fermi level lies on a narrow peak, where the density of states is 41% above its mean over about 0.2 eV either way. The smeared phonons don't feel that peak, and scattering would wash it out, so λ may be too high."]}, "run_times": {"this_property": ["r²SCAN single point (4 atoms, 192 k-points): 6 s on 4 vCPUs (Intel Xeon).", "r²SCAN relaxation (4 atoms, 810 k-points, 6 steps): 13 s on 4 vCPUs (Intel Xeon).", "r²SCAN relaxation (4 atoms, 4,096 k-points, 5 steps): 8 s on 16 vCPUs (Intel Xeon).", "r²SCAN DFPT electron–phonon coupling with its ground state, Boltzmann resistivity and Eliashberg equations (4 atoms, 864 k-points, 32-point q-mesh, 23,328-point fine k- and q-mesh): 16 min on 16 vCPUs (Intel Xeon).", "Together these used 4.4 vCPU-hours."]}}